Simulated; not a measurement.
{"formula": "C8H13Cl2N5O4Zn", "space_group": "P-1", "property": "orbital make-up of the electronic states", "method": {"name": "r²SCAN+rVV10, with Löwdin's projections of the states", "program": "our DFT code", "known_error": "In our tests on 61 crystals, our DFT code and VASP agreed within 0.05 eV on a centre and 1 point on a share nine times in ten, but another choice of orbitals often changes a share by 10 to 60% of itself, and typically moves a centre by 0.1 eV, or by 0.3 for an early metal's d and 0.7 for a metal's p."}, "notes": ["Our DFT code projects the states on free atoms' orbitals, made orthogonal by Löwdin's method, and our own script averages over energy, so counts and shares are approximate.", "A shell's centre is the mean energy of the middle 80% of its filled states, over all its element's atoms, and its marks are the means around their 10% and 90% points. Its count includes its share of the bonds, so a formally empty shell has one too.", "In our tests against measurement (in arXiv:1505.05245 and arXiv:2007.11150), r²SCAN put the d states of Zn and Cd 1.6 to 3.2 eV too high.", "Energies are from the valence-band top, and states are counted down to −12 eV, or −17 for Zn 3d. A shell may have gaps between its marks, so its centre is a mean and needn't be a level. Weight in a distant band can pull a mark far out, and the centre too.", "The shares of the highest filled and the lowest empty state are means over any states that are degenerate with them. Those within 0.3 eV can differ, since a flatter band nearby can outweigh that state.", "The rest of the states lies in shells that aren't named, such as most elements' outer s, or in no orbital, as between the atoms. Most metals' empty p shells aren't projected on, so their neighbours' counts and shares take in part of that weight.", "The remaining notes are on the crystal's structure and ground state.", "In a crystal of molecules, the gap in r²SCAN+rVV10 was typically 35 to 45% narrower than by G₀W₀ in our tests."], "caution": "Some of these results are doubtful; see the notes after them.", "structure": {"cell": {"a": 7.65, "b": 8.447, "c": 10.747, "alpha": 99.43, "beta": 106.05, "gamma": 92.9}, "sites": [["Zn", "2i", 0.1613, 0.2021, 0.2148], ["C", "2i", 0.0018, 0.7948, 0.3495], ["C", "2i", 0.0956, 0.0806, 0.8181], ["C", "2i", 0.1021, 0.9439, 0.3718], ["C", "2i", 0.1628, 0.7289, 0.5373], ["C", "2i", 0.2328, 0.3665, 0.8543], ["C", "2i", 0.2476, 0.9915, 0.4884], ["C", "2i", 0.3293, 0.6277, 0.2175], ["C", "2i", 0.4775, 0.6875, 0.1645], ["O", "2i", 0.2296, 0.3594, 0.3843], ["O", "2i", 0.35, 0.12, 0.5235], ["O", "2i", 0.3776, 0.4139, 0.81], ["O", "2i", 0.3934, 0.6279, 0.3555], ["N", "2i", 0.0232, 0.6859, 0.4279], ["N", "2i", 0.0385, 0.0193, 0.2657], ["N", "2i", 0.1237, 0.2184, 0.7727], ["N", "2i", 0.2056, 0.6299, 0.6226], ["N", "2i", 0.2684, 0.8748, 0.5669], ["H", "2i", 0.129, 0.5214, 0.6045], ["H", "2i", 0.175, 0.0599, 0.9131], ["H", "2i", 0.1433, 0.4631, 0.8508], ["H", "2i", 0.2167, 0.703, 0.1952], ["H", "2i", 0.2783, 0.3417, 0.9545], ["H", "2i", 0.2765, 0.5037, 0.169], ["H", "2i", 0.2842, 0.3005, 0.454], ["H", "2i", 0.3063, 0.4605, 0.3932], ["H", "2i", 0.3138, 0.6586, 0.7043], ["H", "2i", 0.3761, 0.896, 0.6513], ["H", "2i", 0.4233, 0.6846, 0.0583], ["H", "2i", 0.4693, 0.7287, 0.3977], ["H", "2i", 0.4715, 0.1875, 0.7875], ["Cl", "2i", 0.0464, 0.7248, 0.9462], ["Cl", "2i", 0.4187, 0.1389, 0.1634]], "relaxed_in": "r²SCAN+rVV10", "starting_structure": "a measured one from the Crystallography Open Database"}, "values": {"filled_shells": {"Zn 3d": {"electrons_per_atom": 10.0, "centre_eV": -5.39, "lower_mark_eV": -6.3, "upper_mark_eV": -3.4}, "C 2p": {"electrons_per_atom": 2.3, "centre_eV": -6.07, "lower_mark_eV": -9.7, "upper_mark_eV": -1.9}, "O 2p": {"electrons_per_atom": 4.7, "centre_eV": -4.36, "lower_mark_eV": -8.7, "upper_mark_eV": -1.4}, "N 2p": {"electrons_per_atom": 3.6, "centre_eV": -5.35, "lower_mark_eV": -10.0, "upper_mark_eV": -1.4}, "H 1s": {"electrons_per_atom": 0.6, "centre_eV": -6.49, "lower_mark_eV": -10.0, "upper_mark_eV": -2.3}, "Cl 3p": {"electrons_per_atom": 5.7, "centre_eV": -1.83, "lower_mark_eV": -3.9, "upper_mark_eV": -1.2}}, "shares_within_0.3_eV_of_the_valence_band_top_percent": {"N 2p": 48, "C 2p": 40, "O 2p": 8, "Cl 3p": 3, "the rest": 1}, "shares_within_0.3_eV_of_the_conduction_band_bottom_percent": {"C 2p": 57, "N 2p": 25, "O 2p": 12, "H 1s": 1, "the rest": 6}, "shares_of_the_highest_filled_state_percent": {"C 2p": 44, "N 2p": 42, "O 2p": 8, "Cl 3p": 4, "the rest": 1}, "shares_of_the_lowest_empty_state_percent": {"C 2p": 56, "N 2p": 24, "O 2p": 14, "H 1s": 1, "the rest": 5}}, "ground_state": {"method": "r²SCAN+rVV10", "program": "our DFT code", "energy_above_hull_meV_per_atom": 167, "magnetic_order": "none"}, "notes_on_the_results": {"notes": ["What a shell has below the lowest energy that is counted, as in the 2s bands of N, O and F, is left out, so its count can be short. That limit may run through a band here, so the marks and centres of N 2p and H 1s may depend on it.", "The remaining notes are on the crystal's structure and ground state.", "Its volume ends 5% smaller than in the measured structure from which it began. The calculation leaves out thermal and zero-point expansion."]}, "run_times": {"this_property": ["Our DFT code, r²SCAN+rVV10 single point with density of states (66 atoms, 36 k-points, 336-point k-mesh for the density of states): 4.9 min on 16 vCPUs (Intel Xeon)."]}}